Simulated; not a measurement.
{"formula": "Ca2MgPd3Sb4", "space_group": "P-4m2", "property": "band gap", "method": {"name": "HSE06, without phonons or spin–orbit coupling, but for the values that name the coupling", "program": "dft", "known_error": "In our tests HSE06 closed several narrow gaps, of up to 0.3 eV, and an optical one of 0.75 eV. A zero can also be false where the real crystal has a lower symmetry."}, "structure": {"cell": {"a": 4.413, "c": 11.905}, "sites": [["Ca", "2g", 0, 0.5, 0.2498], ["Mg", "1a", 0, 0, 0], ["Pd", "1b", 0.5, 0.5, 0], ["Pd", "2g", 0, 0.5, 0.6345], ["Sb", "1c", 0.5, 0.5, 0.5], ["Sb", "1d", 0, 0, 0.5], ["Sb", "2g", 0, 0.5, 0.8549]], "relaxed_in": "r²SCAN", "starting_structure": "a calculated one from the Alexandria database"}, "values": {"band_gap_eV": 0.0, "band_gap_with_spin_orbit_eV": 0.0}, "ground_state": {"method": "r²SCAN", "program": "dft", "energy_above_hull_meV_per_atom": 69, "band_gap_eV": 0.0, "band_gap_with_spin_orbit_eV": 0.0, "magnetic_order": "none"}, "notes_on_the_results": {"notes": ["When HSE06 is made self-consistent with spin–orbit coupling, there is still no gap."]}, "run_times": {"this_property": ["HSE06 single point with band energies (10 atoms, 72 k-points, bands at 6 k-points): 27 s on 16 vCPUs (AMD EPYC).", "r²SCAN+SOC single point with band energies (10 atoms, 128 k-points, with a search for the band edges over many further k-points): 17 s on 16 vCPUs (AMD EPYC).", "HSE06+SOC single point with band energies (10 atoms, 72 k-points, bands at 2 k-points): 3.6 min on 32 vCPUs (Intel Xeon).", "Together these used 2.1 vCPU-hours."]}}